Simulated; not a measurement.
{"formula": "SnNb2O6", "space_group": "C2/c", "property": "electric field gradients and quadrupole couplings", "method": {"name": "r²SCAN", "program": "dft", "known_error": "In our tests on 74 crystals, 83 quadrupole couplings of various elements lay typically 10% from the measured ones, and within 25% four times in five, though small ones can be far off."}, "notes": ["The gradients are for atoms at rest. Vzz is the tensor's principal value of largest size. A coupling is the size of eQVzz/h, for the isotope's tabulated quadrupole moment Q (Stone, IAEA, INDC(NDS)-0833, 2021). A site's number counts its element's sites in the structure's order.", "Spin–orbit coupling is left out, which can move the gradients at and beside Sn. In our tests it moved some heavy elements' by next to nothing, and Bi's in Bi₂Se₃ by over half.", "The remaining notes are on the crystal's structure and ground state.", "The gap in r²SCAN is typically 20 to 30% too narrow, by our tests."], "caution": "Some of these results are doubtful; see the notes after them.", "structure": {"cell": {"a": 17.168, "b": 4.892, "c": 5.586, "beta": 91.39}, "sites": [["Sn", "4e", 0, 0.2273, 0.25], ["Nb", "8f", 0.1699, 0.2407, 0.6749], ["O", "8f", 0.0729, 0.0804, 0.5929], ["O", "8f", 0.1435, 0.4602, 0.9269], ["O", "8f", 0.2191, 0.0609, 0.3508]], "relaxed_in": "r²SCAN", "starting_structure": "a measured one from the Crystallography Open Database"}, "values": {"sites": {"Sn": {"Vzz_1e21_V_per_m2": -19.8, "asymmetry": 0.23}, "Nb": {"Vzz_1e21_V_per_m2": 5.74, "asymmetry": 0.26, "Vzz_axis": "at 58° to its shortest bond (to O)", "isotope": "93Nb", "quadrupole_coupling_size_MHz": 44.4, "highest_NQR_line_MHz": 7.36}, "O1": {"Vzz_1e21_V_per_m2": 3.99, "asymmetry": 0.81, "isotope": "17O", "quadrupole_coupling_size_MHz": 2.47, "highest_NQR_line_MHz": 0.674}, "O2": {"Vzz_1e21_V_per_m2": 1.26, "asymmetry": 0.24, "isotope": "17O", "quadrupole_coupling_size_MHz": 0.778, "highest_NQR_line_MHz": 0.231}, "O3": {"Vzz_1e21_V_per_m2": -3.28, "asymmetry": 0.53, "isotope": "17O", "quadrupole_coupling_size_MHz": 2.03, "highest_NQR_line_MHz": 0.581}}}, "ground_state": {"method": "r²SCAN", "program": "dft", "energy_above_hull_meV_per_atom": 0, "magnetic_order": "none"}, "notes_on_the_results": {"notes": ["By Löwdin's projections, Nb's d orbitals hold 3.00 electrons, and dxy + dx²−y² − (dxz + dyz)/2 − dz² is +0.07, with z along the axis of Vzz. These counts move charge from anions to cations, so they compare only between sites with like neighbours, and to about 0.03 electron. A positive imbalance makes Vzz more positive, but uneven p orbitals, which aren't counted, often outweigh it.", "Where the asymmetry is near 1, Vzz's sign and axis say little."]}, "run_times": {"this_property": ["r²SCAN single point with electric field gradients (18 atoms, 196 k-points): 16 s on 16 vCPUs (Intel Xeon).", "r²SCAN single point (18 atoms, 196 k-points): 12 s on 16 vCPUs (Intel Xeon).", "Together these used 7.5 vCPU-minutes."]}}